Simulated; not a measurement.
{"property": "hyperfine couplings of a paramagnetic defect, as ESR and ENDOR would see them", "host": "wurtzite GaN", "formula": "GaN", "defect": "a vacancy of Ga next to an interstitial F", "symbol": "v_Ga–F_i", "charge": -1, "spin_S": "1/2", "method": "Every coupling is calculated by DFT, and not measured, in the plane-wave PAW program VASP 6.6.1 (a patched build), with the tensors as in Szász, Hornos, Marsman and Gali (Phys. Rev. B 88, 075202). Each is under its method's name: the screened hybrid HSE06; DD-PBE0, an unscreened hybrid with a share of 1/ε∞ = 0.184 of exact exchange (with ε∞ from r²SCAN in our DFT code); the meta-GGA r²SCAN; or the GGA PBEsol. With less exact exchange a trapped carrier tends to spread further. The cell has 156 sites, on r²SCAN's lattice from our DFT code, with the Γ point alone, a cutoff of 405 eV and the PAW files F, Ga_d_GW and N. The starting structure and the spin came from an earlier search over sites, shapes and spins, in r²SCAN and HSE06 in our DFT code. HSE06 relaxed it at that spin, aiming at forces under 0.05 eV/Å. Each method was then made self-consistent at that one structure and spin, from HSE06's orbitals. To show the one k-point's error, which is probably smaller in the hybrids, PBEsol was also run on a 2×2×2 Monkhorst–Pack mesh. The contact term includes VASP's perturbative term for the core's polarisation at F and N, which VASP finds with a GGA's potential in every method. It leaves out the frozen core's polarisation at Ga. The calculation is scalar-relativistic, with no spin–orbit coupling, and so has no g shift and no orbital term. It has no vibrations either. Nuclear spins, moments and abundances are from EasySpin's table, after Stone (IAEA INDC(NDS)-0658 and 0650).", "lab_check": "For nuclei other than transition-metal guests' own, the method passed its check against 73 measured couplings of 45 centres: HSE06's median error in a coupling's size was 7%, with 65 within 30%. DD-PBE0's was 7%, r²SCAN's 10% and PBEsol's 19%. HSE06's median error in 16 measured quadrupole couplings' sizes was 8%, and 58 of 71 centres had the point group of their source's model. Signs weren't checked, and many of the measured values were read from abstracts or from others' tables. Another 8 measured centres have no finished calculation.", "known_error": "In tests in HSE06 on a few centres, the largest coupling of the atom with the most spin changed by up to 7% in a cell twice as large (5 centres, in SiC, AlN, Si₃N₄ and HfO₂), by up to 3% with a higher cutoff and finer grids (9 centres), and by under 1% when relaxed further (10). In the first two of those tests, weaker couplings changed by up to 11% and 6%. All of those were at the Γ point. For five more centres in smaller cells of InGaZnO₄, In₂O₃ and ZnO, three of them at a mean-value point, the higher cutoff and finer grids changed none by over 4%. In narrower gaps the spin reaches further, and the errors are larger: for Se⁺ in Si, in PBEsol, 512 sites on a mesh changed the nearest Si's coupling by about 20%, and a weaker one by over a factor of two. Each PAW file was tested on a few small radicals or free ions, against all-electron X2C in PySCF in the same functional, with the coupling's operator by our own code. Each isotope below has VASP's error in a for the worst test with s-like spin, and for the worst with pure p or d spin, whose a comes from polarisation alone, where there was such a test. Those errors are percentages of the all-electron HSE06 value, and a positive one lies on the side away from zero. With p or d spin, much of r²SCAN's and PBEsol's difference from HSE06 in a is this error in the core's treatment, so b and the atoms' spins compare the functionals more fairly. The field gradients weren't tested in that way. Quadrupole couplings of B, Zn, Ga, Ge and In may be somewhat off. Searching 61 defects again, with three times the random moves, found a lower state at 7 of their 183 stable charges (4%).", "definitions": "Couplings are for H = S·A·I, with the state's whole spin S, and include the sign of the isotope's magnetic moment. The isotropic part a is the contact term. The axial part b is half of the dipolar principal value of largest size, so an axial tensor has a + 2b along its axis and a − b across it. At g = 2, 28.0 MHz splits a line by 1 mT. Vzz is the electric field gradient's principal value of largest size, and η is |Vxx − Vyy|/|Vzz|. In the methods other than HSE06, b and Vzz are from the principal values whose axes lie nearest to HSE06's. An atom's spin is the net spin, in electrons, of all the space that is nearer to it than to any other atom, so a vacancy's is shared among its neighbours. The parts by angular momentum are those within its PAW sphere, which misses much of a diffuse orbital and can take in some of a neighbour's. Places are in Å from the defect's middle. They and the axes are in the Cartesian frame of the primitive cell below. A small v is a vacancy.", "notes": ["Another state, with S = 3/2, was relaxed too, and in HSE06 lies 0.15 eV above this one."], "structure_in_HSE06": {"in_words": "One F lies 0.80 Å from a 4-fold site of Ga, with 1 N at 1.44 Å.", "atoms_as_element_x_y_z_spin": ["F 0.00 0.00 0.00 0.02", "N 1.26 -0.53 -0.46 0.00", "N -2.40 -0.53 -0.47 0.85", "Ga 1.10 -2.33 0.30 0.00", "N -0.55 0.53 2.50 0.02", "N -0.54 2.58 -0.43 0.02", "Ga 1.09 -0.40 -2.42 0.00"]}, "spin_on_all_atoms_by_element": {"HSE06": {"F": 0.02, "Ga": -0.01, "N": 0.99}, "DD-PBE0": {"F": 0.02, "Ga": -0.01, "N": 0.99}, "r²SCAN": {"F": 0.03, "Ga": -0.02, "N": 0.99}, "PBEsol": {"F": 0.03, "Ga": 0.01, "N": 0.96}, "PBEsol on the mesh": {"F": 0.03, "Ga": 0.0, "N": 0.96}}, "isotopes": {"¹⁹F": {"I": "1/2", "γ/2π_MHz/T": 40.078, "natural_abundance_percent": 100.0, "tests_on_radicals": {"with s-like spin": {"all_electron_a_in_HSE06_MHz": 999, "VASP's_error_percent": {"HSE06": -1, "r²SCAN": 7, "PBEsol": 0}}, "with pure p spin": {"all_electron_a_in_HSE06_MHz": 153, "VASP's_error_percent": {"HSE06": 32, "r²SCAN": 205, "PBEsol": 59}}, "VASP's_error_in_b_in_HSE06_percent": 1}}, "¹⁴N": {"I": "1", "γ/2π_MHz/T": 3.078, "Q_barn": 0.02044, "natural_abundance_percent": 99.632, "tests_on_radicals": {"with s-like spin": {"all_electron_a_in_HSE06_MHz": 127, "VASP's_error_percent": {"HSE06": 2, "r²SCAN": 13, "PBEsol": 5}}, "with pure p spin": {"all_electron_a_in_HSE06_MHz": 26.2, "VASP's_error_percent": {"HSE06": 6, "r²SCAN": 67, "PBEsol": 22}}, "VASP's_error_in_b_in_HSE06_percent": 3}}, "⁶⁹Ga": {"I": "3/2", "γ/2π_MHz/T": 10.248, "Q_barn": 0.171, "natural_abundance_percent": 60.108, "tests_on_radicals": {"with s-like spin": {"all_electron_a_in_HSE06_MHz": 1783, "VASP's_error_percent": {"HSE06": -1, "r²SCAN": -3, "PBEsol": 0}}, "with pure p spin": {"all_electron_a_in_HSE06_MHz": -310, "VASP's_error_percent": {"HSE06": 22, "r²SCAN": 31, "PBEsol": 5}}, "VASP's_error_in_b_in_HSE06_percent": -2}}}, "about_the_shells": "No symmetry was imposed on the runs. The approximate point group has those of the crystal's operations that keep the nearby atoms within 0.07 Å (0.2 Å in a flexible network, if its bonds match), and the main spins and their couplings within 15%, in HSE06 or on a mesh if one was run. Spins and tensors are averaged over it, since the supercell and its k-point often have less symmetry than the defect. Where they split like nuclei by more than that, the group found is too low. A shell is the nuclei of one element that lie about as far from the defect's middle and whose principal values match within about 5% of the largest, by symmetry or by chance. Its values are their mean, and its place, neighbours and axis are those of one of them. Only the defect's own atoms, those with the most spin and the most strongly coupled are given, and none that lies nearly as close to the defect's image in the next cell. The values are for one frozen structure, whose spin can be gathered on fewer atoms than ESR finds. A real centre that hops or tunnels between like distortions shows their average, and one on another of the host's sites may differ.", "approximate_point_group": "C1", "shells": [{"nucleus": "¹⁹F", "count": 1, "role": "the defect's own", "place_Å": "0.00 0.00 0.00", "from_the_nearest_atom_with_the_most_spin_Å": 2.51, "neighbours": "1 N at 1.44 Å", "spin_on_each_atom": {"HSE06": 0.022, "DD-PBE0": 0.023, "r²SCAN": 0.025, "PBEsol": 0.032, "PBEsol on the mesh": 0.032}, "spin_in_its_sphere_in_HSE06": {"s": 0.001, "p": 0.016}, "isotropic_a_MHz": {"HSE06": 80.5, "DD-PBE0": 49.8, "r²SCAN": 25.0, "PBEsol": -59.7, "PBEsol on the mesh": -60.7}, "core's_part_of_a_in_HSE06_MHz": -25.1, "axial_b_MHz": {"HSE06": 36.3, "DD-PBE0": 40.7, "r²SCAN": 46.8, "PBEsol": 61.7, "PBEsol on the mesh": 61.1}, "principal_values_in_HSE06_MHz": [153, 48.9, 39.6], "axis_of_b_in_HSE06": "0.69 0.55 0.48"}, {"nucleus": "¹⁴N", "count": 1, "role": "the one with the most spin in HSE06", "place_Å": "-2.40 -0.53 -0.47", "neighbours": "3 Ga at 1.91 to 1.93 Å", "spin_on_each_atom": {"HSE06": 0.85, "DD-PBE0": 0.819, "r²SCAN": 0.784, "PBEsol": 0.603, "PBEsol on the mesh": 0.599}, "spin_in_its_sphere_in_HSE06": {"s": 0.024, "p": 0.551}, "isotropic_a_MHz": {"HSE06": 37.0, "DD-PBE0": 33.7, "r²SCAN": 59.9, "PBEsol": 22.4, "PBEsol on the mesh": 22.5}, "core's_part_of_a_in_HSE06_MHz": -40.2, "axial_b_MHz": {"HSE06": 39.4, "DD-PBE0": 38.3, "r²SCAN": 37.1, "PBEsol": 27.9, "PBEsol on the mesh": 27.7}, "principal_values_in_HSE06_MHz": [116, -2.45, -2.37], "axis_of_b_in_HSE06": "0.83 0.46 0.31", "quadrupole_coupling_eQVzz/h_MHz": {"HSE06": 4.09, "DD-PBE0": 3.86, "r²SCAN": 3.5, "PBEsol": 1.99, "PBEsol on the mesh": 1.92}, "η_in_HSE06": 0.05}, {"nucleus": "⁶⁹Ga", "count": 1, "place_Å": "-2.11 -2.26 0.31", "from_the_nearest_atom_with_the_most_spin_Å": 1.92, "neighbours": "4 N at 1.92 to 1.96 Å", "spin_on_each_atom": {"HSE06": -0.005, "DD-PBE0": -0.005, "r²SCAN": -0.007, "PBEsol": -0.002, "PBEsol on the mesh": -0.002}, "spin_in_its_sphere_in_HSE06": {"s": -0.006, "p": -0.012, "d": 0.008}, "isotropic_a_MHz": {"HSE06": -104, "DD-PBE0": -99.0, "r²SCAN": -103, "PBEsol": -77.1, "PBEsol on the mesh": -75.5}, "axial_b_MHz": {"HSE06": 1.3, "DD-PBE0": 1.18, "r²SCAN": 1.33, "PBEsol": 1.19, "PBEsol on the mesh": 1.15}, "principal_values_in_HSE06_MHz": [-107, -105, -102], "axis_of_b_in_HSE06": "0.91 0.01 0.41", "quadrupole_coupling_eQVzz/h_MHz": {"HSE06": 12.2, "DD-PBE0": 12.1, "r²SCAN": 11.7, "PBEsol": 11.1, "PBEsol on the mesh": 11.0}, "η_in_HSE06": 0.61}, {"nucleus": "⁶⁹Ga", "count": 1, "place_Å": "-3.75 0.58 0.31", "from_the_nearest_atom_with_the_most_spin_Å": 1.91, "neighbours": "4 N at 1.91 to 1.96 Å", "spin_on_each_atom": {"HSE06": -0.005, "DD-PBE0": -0.004, "r²SCAN": -0.006, "PBEsol": -0.002, "PBEsol on the mesh": -0.002}, "spin_in_its_sphere_in_HSE06": {"s": -0.006, "p": -0.012, "d": 0.009}, "isotropic_a_MHz": {"HSE06": -102, "DD-PBE0": -96.8, "r²SCAN": -101, "PBEsol": -74.7, "PBEsol on the mesh": -73.5}, "axial_b_MHz": {"HSE06": 1.1, "DD-PBE0": 0.98, "r²SCAN": 1.12, "PBEsol": 1.15, "PBEsol on the mesh": 1.05}, "principal_values_in_HSE06_MHz": [-103, -103, -99.9], "axis_of_b_in_HSE06": "0.35 0.78 0.52", "quadrupole_coupling_eQVzz/h_MHz": {"HSE06": 15.0, "DD-PBE0": 14.8, "r²SCAN": 14.4, "PBEsol": 13.7, "PBEsol on the mesh": 13.6}, "η_in_HSE06": 0.26}, {"nucleus": "⁶⁹Ga", "count": 1, "place_Å": "-2.11 -0.38 -2.37", "from_the_nearest_atom_with_the_most_spin_Å": 1.93, "neighbours": "4 N at 1.93 to 1.95 Å", "spin_on_each_atom": {"HSE06": -0.003, "DD-PBE0": -0.002, "r²SCAN": -0.004, "PBEsol": 0.0, "PBEsol on the mesh": 0.0}, "spin_in_its_sphere_in_HSE06": {"s": -0.005, "p": -0.011, "d": 0.01}, "isotropic_a_MHz": {"HSE06": -96.3, "DD-PBE0": -91.3, "r²SCAN": -96.4, "PBEsol": -71.2, "PBEsol on the mesh": -70.7}, "axial_b_MHz": {"HSE06": 3.31, "DD-PBE0": 3.24, "r²SCAN": 3.14, "PBEsol": 2.93, "PBEsol on the mesh": 2.91}, "principal_values_in_HSE06_MHz": [-102, -97.4, -89.7], "axis_of_b_in_HSE06": "0.79 0.45 -0.43", "quadrupole_coupling_eQVzz/h_MHz": {"HSE06": 10.7, "DD-PBE0": 10.4, "r²SCAN": 9.69, "PBEsol": 8.46, "PBEsol on the mesh": 8.42}, "η_in_HSE06": 0.96}, {"nucleus": "⁶⁹Ga", "count": 1, "caution": "Some of these results are doubtful; see the notes after them.", "place_Å": "-6.91 0.54 0.28", "from_the_nearest_atom_with_the_most_spin_Å": 4.69, "neighbours": "4 N at 1.94 to 1.95 Å", "spin_on_each_atom": {"HSE06": 0.003, "DD-PBE0": 0.003, "r²SCAN": 0.003, "PBEsol": 0.003, "PBEsol on the mesh": 0.003}, "spin_in_its_sphere_in_HSE06": {"s": 0.001, "p": 0.003, "d": 0.001}, "isotropic_a_MHz": {"HSE06": 9.94, "DD-PBE0": 10.3, "r²SCAN": 10.6, "PBEsol": 12.2, "PBEsol on the mesh": 5.86}, "axial_b_MHz": {"HSE06": 2.06, "DD-PBE0": 2.15, "r²SCAN": 2.18, "PBEsol": 1.98, "PBEsol on the mesh": 2.25}, "principal_values_in_HSE06_MHz": [14.1, 7.93, 7.83], "axis_of_b_in_HSE06": "0.78 -0.52 -0.34", "quadrupole_coupling_eQVzz/h_MHz": {"HSE06": 2.45, "DD-PBE0": 2.43, "r²SCAN": 2.53, "PBEsol": 2.77, "PBEsol on the mesh": 2.82}, "η_in_HSE06": 0.51, "notes_on_the_results": {"caution": ["Between the one k-point and the mesh, PBEsol differs by over a third in this shell's largest hyperfine coupling, so every method is rough there."]}}, {"nucleus": "¹⁴N", "count": 1, "place_Å": "-5.32 -0.38 -0.36", "from_the_nearest_atom_with_the_most_spin_Å": 2.92, "neighbours": "4 Ga at 1.94 to 1.96 Å", "spin_on_each_atom": {"HSE06": 0.037, "DD-PBE0": 0.038, "r²SCAN": 0.039, "PBEsol": 0.037, "PBEsol on the mesh": 0.038}, "spin_in_its_sphere_in_HSE06": {"s": 0.003, "p": 0.027}, "isotropic_a_MHz": {"HSE06": 5.82, "DD-PBE0": 5.47, "r²SCAN": 6.06, "PBEsol": 4.13, "PBEsol on the mesh": 4.36}, "core's_part_of_a_in_HSE06_MHz": -1.95, "axial_b_MHz": {"HSE06": 2.1, "DD-PBE0": 2.18, "r²SCAN": 2.21, "PBEsol": 1.95, "PBEsol on the mesh": 2.01}, "principal_values_in_HSE06_MHz": [10.0, 3.73, 3.72], "axis_of_b_in_HSE06": "1.00 0.09 0.04", "quadrupole_coupling_eQVzz/h_MHz": {"HSE06": -0.1, "DD-PBE0": -0.1, "r²SCAN": -0.12, "PBEsol": -0.17, "PBEsol on the mesh": -0.17}, "η_in_HSE06": 0.85}, {"nucleus": "¹⁴N", "count": 1, "place_Å": "-3.71 -3.15 -0.36", "from_the_nearest_atom_with_the_most_spin_Å": 2.93, "neighbours": "4 Ga at 1.94 to 1.96 Å", "spin_on_each_atom": {"HSE06": 0.032, "DD-PBE0": 0.034, "r²SCAN": 0.035, "PBEsol": 0.034, "PBEsol on the mesh": 0.032}, "spin_in_its_sphere_in_HSE06": {"s": 0.002, "p": 0.024}, "isotropic_a_MHz": {"HSE06": 4.62, "DD-PBE0": 4.26, "r²SCAN": 4.73, "PBEsol": 3.0, "PBEsol on the mesh": 3.44}, "core's_part_of_a_in_HSE06_MHz": -1.74, "axial_b_MHz": {"HSE06": 1.89, "DD-PBE0": 1.97, "r²SCAN": 2.02, "PBEsol": 1.88, "PBEsol on the mesh": 1.74}, "principal_values_in_HSE06_MHz": [8.39, 2.74, 2.73], "axis_of_b_in_HSE06": "0.54 0.84 0.03", "quadrupole_coupling_eQVzz/h_MHz": {"HSE06": -0.12, "DD-PBE0": -0.12, "r²SCAN": -0.13, "PBEsol": -0.17, "PBEsol on the mesh": -0.18}, "η_in_HSE06": 0.3}], "agreement_between_methods": {"about": "Each is against HSE06. The overlap is 1 − Σ|s − s′|/Σ(|s| + |s′|) over all atoms, and is 1 where their spins are the same. The counts and the mean are over the shells above that have a principal value of 5 MHz or more in HSE06, and the mean is of the changes' sizes, in the principal value whose axis lies nearest to that of HSE06's largest.", "DD-PBE0": {"overlap_of_the_atoms'_spins": 0.97, "shells_with_the_same_sign_of_a": "8 of 8", "same_strongest_shell": true, "mean_change_in_the_largest_principal_value_percent": 6}, "r²SCAN": {"overlap_of_the_atoms'_spins": 0.93, "shells_with_the_same_sign_of_a": "8 of 8", "same_strongest_shell": false, "mean_change_in_the_largest_principal_value_percent": 7}, "PBEsol": {"overlap_of_the_atoms'_spins": 0.76, "shells_with_the_same_sign_of_a": "7 of 8", "same_strongest_shell": true, "mean_change_in_the_largest_principal_value_percent": 28}}, "host_crystal": {"space_group": "P6_3mc", "primitive_cell_Å": ["3.1839 0.0000 0.0000", "-1.5920 2.7574 0.0000", "0.0000 0.0000 5.1846"], "supercell_matrix": [[3, -1, 1], [-2, -3, 2], [1, -2, -2]], "nearest_image_Å": 12.6}, "run_times": ["a rough start in PBEsol or PBEsol+U, an HSE06 relaxation, and the couplings in HSE06 and then in the three other methods, and in PBEsol on a mesh, in VASP (156 atoms): 6,824 s on 32 vCPUs (Intel Xeon).", "a rough start in PBEsol or PBEsol+U and an HSE06 relaxation of the other state, in VASP (156 atoms): 5,521 s on 32 vCPUs (AMD EPYC)."]}